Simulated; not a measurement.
{"formula": "Ni5(Se2O5)2(HSeO3)2Cl4", "space_group": "C2/c", "property": "Bader charges", "method": {"name": "r²SCAN+U (U = 2.4 eV on Ni), with Bader's analysis of the density", "program": "our DFT code", "known_error": "In our tests on over 100 crystals, our DFT code's and VASP's mean charges of an element differed by 0.01 e in the median, and by about 0.3 e at most, in perchlorates, where our DFT code's match a calculation with all the electrons."}, "notes": ["Sites are numbered by element in the order of the structure's list, and are given only where an element's atoms differ by 0.05 e or more.", "A Bader charge is not an oxidation state: in a salt it's usually smaller, and in an alloy it also counts how the atoms share the space.", "Our own script averages the atoms' charges, and gives any maximum of the density on a bond between two like atoms of a non-metal or metalloid to those atoms.", "The remaining notes are on the crystal's structure and ground state.", "In our tests on oxides of divalent Mn or Ni, the gap in r²SCAN with a U was mostly too narrow, by up to 1.8 eV.", "r²SCAN+U can choose the wrong magnetic order, or give one to a crystal that really has none."], "caution": "The crystal's structure or ground state is in some doubt; see the notes after the results.", "values": {"mean_charges_e": {"Ni": 1.35, "H": 0.64, "Se": 2.1, "Cl": -0.65, "O": -1.13}, "charges_of_unlike_sites_e": {"Ni1": 1.33, "Ni2": 1.33, "Ni3": 1.38, "O1": -1.14, "O2": -1.12, "O3": -1.14, "O4": -1.03, "O5": -1.16, "O6": -1.15, "O7": -1.14, "O8": -1.15}, "mean_basin_volumes_Å3": {"Ni": 9.2, "H": 1.8, "Se": 16.5, "Cl": 29.0, "O": 14.2}}, "structure": {"cell": {"a": 21.806, "b": 8.428, "c": 12.76, "beta": 118.14}, "sites": [["Ni", "4a", 0, 0, 0], ["Ni", "8f", 0.1638, 0.0774, 0.1899], ["Ni", "8f", 0.2431, 0.2029, 0.8748], ["H", "8f", 0.0281, 0.3459, 0.9448], ["Se", "8f", 0.0979, 0.1958, 0.9023], ["Se", "8f", 0.115, 0.2934, 0.5988], ["Se", "8f", 0.18, 0.4311, 0.2913], ["Cl", "8f", 0.0593, 0.1048, 0.198], ["Cl", "8f", 0.237, 0.0729, 0.4023], ["O", "8f", 0.035, 0.2253, 0.5541], ["O", "8f", 0.0712, 0.3742, 0.9414], ["O", "8f", 0.0986, 0.0678, 0.0061], ["O", "8f", 0.108, 0.4428, 0.6958], ["O", "8f", 0.1646, 0.1626, 0.7062], ["O", "8f", 0.1815, 0.2548, 0.9536], ["O", "8f", 0.1863, 0.3148, 0.1893], ["O", "8f", 0.2464, 0.4402, 0.8315]], "relaxed_in": "r²SCAN+U (U = 2.4 eV on Ni)", "starting_structure": "a calculated one from the Materials Project"}, "ground_state": {"method": "r²SCAN+U", "program": "our DFT code", "energy_above_hull_meV_per_atom": 0, "magnetic_order": "ferrimagnetic", "kind_of_order_is_decided_in_this_method": false}, "notes_on_the_results": {"notes": ["The basins leave out 5% of the cell, where the density is under 0.001 electrons per bohr³.", "The remaining notes are on the crystal's structure and ground state.", "The magnetic order is undecided, since the lowest states are too close to rank with confidence.", "The gap depends on the order: in r²SCAN+U and on the same k-points, another state, with opposed spins and no net moment, has a gap that is 0.18 eV wider."]}, "run_times": {"this_property": ["Our DFT code, r²SCAN+U single point with Bader charges (66 atoms, 48 k-points, spin-polarised): 6.8 min on 16 vCPUs (AMD EPYC)."]}}